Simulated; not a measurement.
{"formula": "PaNbMoO6", "space_group": "P-31c", "property": "electric field gradients and quadrupole couplings", "method": {"name": "r²SCAN+U (U = 2.7 eV on Mo)", "program": "dft", "known_error": "In our tests on 74 crystals, none a known magnet or with a U, 83 quadrupole couplings lay typically 10% from the measured ones, but small ones can be far off, and in four salts with nearly degenerate d orbitals Fe's Mössbauer splittings were mostly 1.6 to 3 times too large."}, "notes": ["The gradients are for atoms at rest. Vzz is the tensor's principal value of largest size. A coupling is the size of eQVzz/h, for the isotope's tabulated quadrupole moment Q (Stone, IAEA, INDC(NDS)-0833, 2021).", "Spin–orbit coupling is left out, which can move the gradients at and beside Pa. In our tests it moved some heavy elements' by next to nothing, and Bi's in Bi₂Se₃ by over half.", "The remaining notes are on the crystal's structure and ground state.", "Few compounds of Pa have been made, so a missing competing phase is likelier than usual.", "The gap in r²SCAN+U may be too narrow, but a U on Mo or W can also open a gap in a crystal that is really a metal.", "r²SCAN+U can choose the wrong magnetic order, or give one to a crystal that really has none."], "caution": "The crystal's structure or ground state is in some doubt; see the notes after the results.", "structure": {"cell": {"a": 5.512, "c": 8.844}, "sites": [["Pa", "2c", "1/3", "2/3", 0.25], ["Nb", "2d", "2/3", "1/3", 0.25], ["Mo", "2b", 0, 0, 0], ["O", "12i", 0.0225, 0.3467, 0.6286]], "relaxed_in": "r²SCAN+U (U = 2.7 eV on Mo)", "starting_structure": "a calculated one from the Alexandria database"}, "values": {"sites": {"Pa": {"Vzz_1e21_V_per_m2": null}, "Nb": {"Vzz_1e21_V_per_m2": 6.92, "asymmetry": 0.44, "Vzz_axis": "at 42° to its shortest bond (to O)", "isotope": "93Nb", "quadrupole_coupling_size_MHz": 53.5, "highest_NQR_line_MHz": 8.78}, "Mo": {"Vzz_1e21_V_per_m2": -3.62, "asymmetry": 0.6, "isotope": "95Mo", "quadrupole_coupling_size_MHz": 1.92, "highest_NQR_line_MHz": 0.544}, "O": {"Vzz_1e21_V_per_m2": 4.61, "asymmetry": 0.72, "isotope": "17O", "quadrupole_coupling_size_MHz": 2.85, "highest_NQR_line_MHz": 0.79}}}, "ground_state": {"method": "r²SCAN+U", "program": "dft", "energy_above_hull_meV_per_atom": 181, "magnetic_order": "antiferromagnetic"}, "notes_on_the_results": {"notes": ["In 10²¹ V/m², Vzz comes out as +56.9 (asymmetry 0.41) at Pa. That isn't given as a value, since the f shell may be partly filled, and this calculation can't be relied on for which of its orbitals are filled.", "By Löwdin's projections, Nb's d orbitals hold 3.19 electrons, and dxy + dx²−y² − (dxz + dyz)/2 − dz² is +0.25, with z along the axis of Vzz. These counts move charge from anions to cations, so they compare only between sites with like neighbours, and to about 0.03 electron. A positive imbalance makes Vzz more positive, but uneven p orbitals, which aren't counted, often outweigh it.", "The gradients are those of the magnetic state, whose order, uneven filling of the orbitals or slight distortion can give a site a gradient or an asymmetry that the structure's symmetry forbids. Where it makes a site's atoms differ, the largest is given. Vzz runs from +3.89 to +4.61 at O. An NQR line leaves out the hyperfine field of that order, which would split it.", "The remaining notes are on the crystal's structure and ground state.", "The lowest calculated mixture of competing phases rests on the fitted energy of Mo, with which that metal's compounds are usually off by 0.1 eV for each of its atoms, and seldom by over 0.3. Alloys and other metal-rich compounds of Mo are left out in r²SCAN+U, and one of them might lower the mixture.", "In its magnetic order, a distortion strains the crystal by up to 1.0% and shifts atoms by up to 0.06 Å, which is averaged out in the structure that is given.", "The electrons with a U may settle in several states, and this is the lowest that a search found in this cell.", "The ground state's band edges weren't searched for again with spin–orbit coupling, so its gap with that may be too wide."]}, "run_times": {"this_property": ["r²SCAN+U single point with electric field gradients (36 atoms, 300 k-points, spin-polarised): 3.0 min on 16 vCPUs (Intel Xeon).", "r²SCAN+U single point (36 atoms, 300 k-points, spin-polarised): 7.0 min on 16 vCPUs (Intel Xeon).", "Together these used 2.7 vCPU-hours."]}}